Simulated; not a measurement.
{"formula": "KNO3", "space_group": "Pnma", "property": "the electronic and static permittivities, Born charges and optical vibrations at Γ", "method": {"name": "the dielectric response, starting from the crystal as relaxed in HSE06+D3", "program": "our DFT code", "run_in": "HSE06+D3", "as_run": ["Our DFT code calculated the response to a field and the vibrations at Γ by perturbation theory in HSE06+D3, for the relaxed crystal. The force constants come from a coarser k-mesh than usual, and are corrected by the change that r²SCAN shows between the two."], "by_quantity": ["birefringence: HSE06+D3, of the electrons alone, at long wavelengths; in size", "refractive index: HSE06+D3, of the electrons alone, at long wavelengths"], "in_general": "Perturbation theory gives the electronic permittivity and, except in most magnets, the Born charges. Where it can't take the ground state's functional, another stands in. Harmonic vibrations give the ions' part. Against measurements, r²SCAN's electronic permittivity was typically 5% off (HSE06's 2%), at worst 31% high or 66% low, and the top frequency 3%. Across 120 crystals, r²SCAN's static permittivity was typically 4% off below 20, and 21% above. Our DFT code gives the electrons' response and force constants. A repeat uses VASP. Our own scripts take slopes where runs give only forces or Berry phases, impose symmetry and sum rules, find the modes, and apply Gonze and Lee's formulas."}, "notes": ["Our DFT code calculated the response to a field and the vibrations at Γ by perturbation theory in HSE06+D3, for the relaxed crystal. The force constants come from a coarser k-mesh than usual, and are corrected by the change that r²SCAN shows between the two."], "structure": {"cell": {"a": 6.308, "b": 5.385, "c": 9.095}, "sites": [["K", "4c", 0.2447, 0.25, 0.0834], ["N", "4c", 0.0896, 0.25, 0.745], ["O", "4c", 0.0937, 0.25, 0.6086], ["O", "8d", 0.0895, 0.0503, 0.8134]], "relaxed_in": "HSE06+D3", "starting_structure": "a measured one from the Crystallography Open Database"}, "values": {"electronic_permittivity": 2.04, "static_permittivity": 4.2, "refractive_index": 1.429, "birefringence": 0.156, "lowest_optical_vibration_at_Γ_in_cm⁻¹": 56, "highest_vibration_at_Γ_without_the_longitudinal_shift_in_cm⁻¹": 1544, "highest_vibration_at_Γ_with_the_longitudinal_shift_in_cm⁻¹": 1551}, "notes_on_the_results": {"notes": ["Electronic permittivity ε∞, with the ions held: 1.75 along a, 2.19 along b and 2.19 along c, with a mean of 2.04. Well below the gap and above the vibrations, the mean gives a refractive index of 1.429, and the birefringence is 0.156.", "Born charges in e, as means over directions: K +1.19, N +1.79 (principal values +0.27, +2.54 and +2.57), O1 −0.99 (principal values −1.81, −0.72 and −0.46), O2 −1.00 (principal values −1.81, −0.72 and −0.46).", "Static permittivity, with the ions free and the cell held: 3.86 along a, 4.40 along b and 4.31 along c, with a mean of 4.19. Of the 2.15 that the ions add to the mean, 0.69 comes from the vibration at 123 cm⁻¹ (kinetic energy 62% K and 29% O), 0.59 from that at 156 cm⁻¹ (57% K and 35% O) and 0.55 from that at 161 cm⁻¹ (59% K and 34% O). The polar vibrations' mean frequency, weighted by what each adds and taken over inverse squares, is 145 cm⁻¹. That leaves out those under 86 cm⁻¹, which together add only 0.07.", "Optical vibrations at Γ, without the longitudinal shift, run from 56 to 1544 cm⁻¹, and number 57. The lowest one's kinetic energy is 57% O, 29% K and 14% N, and the highest one's 70% N and 30% O. With the field that a long polar wave brings, the highest frequency in any direction is 1551 cm⁻¹."]}, "run_times": {"this_calculation": ["Our DFT code, HSE06+D3 DFPT Γ-point phonons with their ground state (20 atoms, 18 k-points): 5.3 min on 16 vCPUs (Intel Xeon).", "Our DFT code, r²SCAN DFPT Γ-point phonons with their ground state, 2 runs (20 atoms): 14 s (18 k-points) and 31 s (36 k-points) on 16 vCPUs (AMD EPYC).", "Our DFT code, HSE06 single point (20 atoms, 8 k-points): 12 s on 16 vCPUs (Intel Xeon).", "Our DFT code, HSE06 DFPT permittivity and Born charges with their ground state (20 atoms, 8 k-points): 2.5 min on 16 vCPUs (AMD EPYC).", "Together these used 2.3 vCPU-hours."]}}